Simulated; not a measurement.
{"formula": "Eu3Ga2P4", "space_group": "C2/c", "property": "magnetic ordering temperature, exchange couplings and magnons", "method": {"name": "r²SCAN+U (U = 5.4 eV on Eu) linear response, with a classical Monte Carlo", "program": "The DFT code and UppASD 6.0.2"}, "notes": ["These values belong to the calculated collinear order, which may well not be the real one, and another order would have others.", "The spins are turned slightly, with all the electrons free to relax, and the energy is mapped on E = −Σ J e·e over pairs of unit vectors, so a positive J favours parallel spins.", "The model leaves out anisotropy, which can hold a collinear order against a small gain.", "The Curie–Weiss temperature is much rougher than an ordering temperature, and can have the wrong sign where couplings compete.", "A coupling's neighbours are the number of such pairs that an atom of its first site has, on average.", "An element's sites are numbered as they come in the structure.", "The remaining notes are on the crystal's structure and ground state.", "r²SCAN can make the volume of a compound of divalent Eu 5% too small.", "r²SCAN can choose the wrong magnetic order in a metal."], "caution": "Some of these results are doubtful; see the notes after them.", "values": {"curie_temperature_K": null, "mean_field_temperature_K": null, "curie_weiss_temperature_K": 30, "model_keeps_the_order": false, "magnon_bandwidth_meV": null, "mean_spins_with_what_they_induce_μB": {"Eu1": 7.0, "Eu2": 7.0}, "chief_couplings": [{"pair": "Eu1–Eu2", "distance_Å": 3.66, "neighbours": 2, "J_meV": 2.97}, {"pair": "Eu1–Eu2", "distance_Å": 5.68, "neighbours": 2, "J_meV": -1.22}, {"pair": "Eu1–Eu1", "distance_Å": 3.84, "neighbours": 2, "J_meV": 2.19}, {"pair": "Eu2–Eu2", "distance_Å": 4.06, "neighbours": 1, "J_meV": 1.78}, {"pair": "Eu2–Eu2", "distance_Å": 4.15, "neighbours": 3, "J_meV": 1.0}, {"pair": "Eu2–Eu2", "distance_Å": 4.21, "neighbours": 1, "J_meV": 0.84}]}, "structure": {"cell": {"a": 12.906, "b": 10.056, "c": 6.53, "beta": 90.76}, "sites": [["Eu", "4e", 0, 0.1005, 0.25], ["Eu", "8f", 0.1212, 0.373, 0.9688], ["Ga", "8f", 0.2033, 0.1215, 0.5887], ["P", "8f", 0.116, 0.3253, 0.4769], ["P", "8f", 0.1558, 0.0855, 0.9339]], "relaxed_in": "r²SCAN", "starting_structure": "a measured one from the Crystallography Open Database"}, "ground_state": {"method": "r²SCAN", "program": "dft", "energy_above_hull_meV_per_atom": 5, "magnetic_order": "ferromagnetic"}, "notes_on_the_results": {"notes": ["Europium's couplings are weak, so they can be sensitive to the PAW data, to the U, and to the orbitals on which that acts, which here are orthogonalised pseudo-atomic ones.", "In this calculation it is an insulator, with a gap of 0.68 eV. That is judged on a k-mesh, between whose points so narrow a gap may close.", "All of one atom's couplings add up to: Eu1 +9.76, Eu2 +6.61 meV. The model fades them out between 7 and 14 Å, and each sum is of the faded ones, though the chief couplings are given whole.", "Cooled in UppASD, the model ends in a spiral with a period of about 16 Å, 0.57 meV per spin below this order. That gain is 13.0% of the cooled state's energy. In that state the Eu2–Eu2 pairs at 4.15 Å that are parallel in this order have a mean cosine of +0.41, and the Eu1–Eu2 pairs at 5.68 Å that are parallel in this order have a mean cosine of −0.69.", "In a classical Monte Carlo (UppASD) the cooled state orders at 17 K, against 36 K in mean field. Since that state isn't the collinear order that was calculated, neither of its temperatures is given as a value. Couplings from small turns may not hold so far from the calculated order, so they suggest only that turning some spins would lower it.", "The response is on a k-mesh of 75 points, with a smearing of 0.05 eV.", "The remaining notes are on the crystal's structure and ground state.", "The crystal lies 5 meV per atom above another structure of this formula, one built by analogy with a form of Eu₃In₂P₄, in space group Pnnm.", "r²SCAN puts europium's filled 4f states too high, which often closes a gap, and then makes its magnetic order unreliable. In that functional the crystal's electrons nearly fill whole bands, so the real one may well be a semiconductor."]}, "run_times": {"this_property": ["r²SCAN+U single point (18 atoms, 36 k-points, spin-polarised, light settings): 12 s on 16 vCPUs (AMD EPYC).", "r²SCAN+U single point with exchange couplings (18 atoms, 75 k-points, spin-polarised): 12 min on 16 vCPUs (Intel Xeon).", "UppASD, classical Heisenberg Monte Carlo temperature scan with the model's ground state (6 spins and 476 couplings per cell, supercells of some thousands of spins): 4.6 min on 2 vCPUs (AMD EPYC).", "Together these used 3.4 vCPU-hours."]}}